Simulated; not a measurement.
{"film": "amorphous In–Ga–Zn oxide (In:Ga:Zn = 3:1:1)", "defect": "one H in an oxygen vacancy", "method": "Plane-wave PAW DFT in VASP 6.6.1, with the potentials In_d, Ga_d_GW, Zn, O and H, at 450 eV, in a periodic amorphous cell of about 72 metal atoms, made self-consistent at the one k-point (¼, ¼, ¼). Each run begins with a rough one in PBEsol, which in a charged cell gives a BRMIX warning, as it starts from neutral atoms. Every run is a single point at a structure that r²SCAN relaxed in our DFT code, in a cell that a learned potential had quenched. A defect's structure is a minimum from a search about one site. It needn't be the lowest there, nor its charge the stable one. The cell has one defect for about 100 O, and a uniform background cancels any charge. Its O are matched to the perfect film's by the least movement, which also names any vacant site, and a distance from the defect is from the nearest of that site and its H. r²SCAN and LAK are meta-GGAs, and HSE06 is a screened hybrid. A shift is a core electron's binding energy, as XPS sees it, less its element's mean in the perfect cell. An initial-state shift has no hole, and is that of the depth of r²SCAN's 1s level, for the metals too. A shift with the hole comes from the cost in total energy of taking an electron from one atom's O 1s, In 3d, Ga 2p or Zn 2p shell and out of the cell, while the valence electrons relax, without spin, and the atoms and the other core electrons are held. That cost less the 1s level's depth is set against its mean over eight O, or two atoms of that metal, drawn at random from the perfect cell, and the difference is added to the initial-state shift. A defect's cell is aligned with the perfect one on the levels of the half of the atoms that lie furthest from the defect. The atoms described are any hydroxyl's O, the nearest metal to any H on metal and, where electrons are trapped, the nearby metal or pair of metals whose spheres gain most s electrons in r²SCAN. Beside an H, those must also match the metals that hold the electrons in our DFT code. If that leaves no O or no metal, the most changed one is added, which is that within 4 Å whose 1s level the defect moves most, up or down. In, Ga and Zn count as bonded to O within 2.65, 2.35 and 2.5 Å, and to H within 2.45, 2.2 and 2.25, and H to O within 1.3.", "film's_making": "The film is modelled by 8 cubic, periodic and stoichiometric cells of 168 atoms, with no surface and no hydrogen of their own. A learned potential cooled each from a melt, at 10 K/ps from 1,900 to 700 K, at no pressure. r²SCAN relaxed the cells to zero pressure, though a cube keeps a shear stress of about 1 GPa, and aged them: it put a vacancy (neutral, and +2) or a proton at each O, or a hydride beside each metal atom, relaxed, undid that and relaxed again, and kept any form that was over 0.04 eV lower with no O–O or metal–metal bond. A wider search can still find lower ones. A sputtered or ALD film isn't made so, and its structure may differ.", "known_errors": "An initial-state shift can have the wrong sign beside a defect: in our first 450 or so defects, r²SCAN's hole added 0.4 to 1.0 eV at a hydroxyl, and took 0.3 to 1.0 eV from a metal with trapped electrons, 0.2 ± 0.1 from a hydride's metal and 0.1 ± 0.2 from an O beside a vacancy. Beside a charged defect that was alone, with no free carriers, the shifts would be roughly 0.2 eV higher for each positive charge and lower for each negative one, which can be 100% of them, and that isn't added. The few drawn atoms leave the zero of the shifts with a hole unsure by about 0.04 eV, or 8% of a shift of 0.5 eV. In five defects' cells, a cutoff of 600 eV or four k-points moved r²SCAN's shifts by at most 0.01 eV, or 2% of their mean size. Between gases, such shifts were within about 5% of those of PySCF with all electrons, though each metal had only two or three gases. No larger cell was tried, and no second code has repeated a film.", "lab_check": "Against hydroxyls' measured O 1s shifts in eight crystalline hydroxides and oxyhydroxides, r²SCAN's were 14% (0.16 eV) off on average, mostly too small, which passes our bar of 25%. LAK's and HSE06's were 12% off. In amorphous InGaZnO₄, ZnGa₂O₄ and ZnAl₂O₄, seven separations of O 1s from a metal's line, less the same in that metal's own oxide, were 92% (0.23 eV) off in r²SCAN, which misses that bar, though the sources themselves scatter by 0.1 to 0.3 eV. The shifts of metal–metal bonds in GaSe and InSe had the right sign and were 33% too small, but are too few for a test. No shift at a vacancy or a hydride was checked.", "series": "XPS shifts: single H atoms in oxygen vacancies in amorphous In–Ga–Zn oxide (In:Ga:Zn = 3:1:1)", "cell": {"name": "cell 8, site 110", "atoms_with_no_defect": "In42 Ga14 Zn14 O98", "side_Å": 12.97, "film's_density_g/cm³": 6.27}, "charge": "+1", "hydrogen_is": "H on metal", "metals_about_the_vacant_site_in_the_perfect_film": "In2Zn2", "atoms_within_4_Å_of_the_defect_or_described_below,_by_their_numbers_in_this_cell,_xyz_in_Å": "the vacant site: -0.04 -0.05 0.37; H 167: 0.00 0.00 0.00; Zn 69: 1.17 -1.27 0.34; Zn 64: -1.77 0.21 -0.13; In 33: 1.50 1.71 1.13; O 76: -2.17 0.08 1.91; O 125: 2.19 -0.25 1.78; In 19: -1.38 -1.92 1.84; O 96: 0.19 -2.84 0.85; O 82: -2.18 -1.81 -0.26; O 135: 2.41 1.54 -0.76; O 156: -2.17 2.21 -0.21; O 140: 0.33 1.81 2.85; O 144: 2.79 -1.31 -0.65; O 146: -2.48 0.23 -2.08; O 70: 0.68 -0.41 -3.25; In 31: -0.81 0.94 -3.13; In 35: 2.51 0.08 -2.28; O 160: -0.29 -1.36 3.57; Zn 67: -0.80 -3.25 -1.11; Ga 48: -0.88 3.39 -0.82; O 162: 0.58 3.54 0.28; O 143: -0.17 2.73 -2.35; In 39: -1.25 0.67 3.80; In 41: 1.65 -0.21 3.82; O 89: 0.99 -3.08 -2.23", "atoms": [{"line": "O 1s of atom 76", "is": "the most changed O within 4 Å", "neighbours_(and_how_many_O_each_metal_has)": "Ga at 1.89 Å (4 O), Zn at 2.08 Å (4 O), In at 2.15 Å (5 O), In at 2.18 Å (6 O)", "from_the_defect_Å": 2.64, "in_the_perfect_film": "Ga at 1.86 Å (4 O), In at 2.14 Å (6 O), Zn at 2.15 Å (5 O), In at 2.17 Å (6 O)", "moved_from_there_Å": 0.17, "initial-state_shift_in_r²SCAN_eV": 0.54, "of_which_the_change_from_the_perfect_film_eV": 0.44, "shift_with_the_hole_eV": {"r²SCAN": 0.66, "LAK": 0.68, "HSE06": 0.68}}, {"line": "Zn 2p of atom 69", "is": "the nearest metal to an H on metal", "neighbours": "O at 1.90, 1.92 and 2.04 Å; H at 1.76 Å; nearest metal In at 3.03 Å", "from_the_defect_Å": 1.71, "in_the_perfect_film": "O at 1.88, 1.94, 1.95 and 2.11 Å; nearest metal In at 2.89 Å", "moved_from_there_Å": 0.23, "initial-state_shift_in_r²SCAN_eV": 0.92, "of_which_the_change_from_the_perfect_film_eV": 0.8, "shift_with_the_hole_eV": {"r²SCAN": 0.62, "LAK": 0.59, "HSE06": 0.61}}], "other_atoms_within_4_Å": {"columns": "the atom (and its neighbours), its distance from the defect in Å, its initial-state shift in r²SCAN, and the change in that from the perfect film, in eV", "rows": ["Zn 64 (4 O and 1 H, was 5 O) 1.79 0.72 0.77", "In 33 (5 O, was 6 O) 2.46 0.28 0.42", "O 125 (In3Zn) 2.64 0.51 0.43", "In 19 (5 O, was 6 O) 2.73 0.34 0.26", "O 96 (In2Zn2) 2.84 0.57 0.12", "O 82 (In2Zn2, was In2GaZn2) 2.84 -0.09 0.10", "O 135 (In3) 2.96 -0.15 0.18", "O 156 (In2GaZn) 3.10 0.28 0.03", "O 140 (In3Ga) 3.12 -0.07 0.19", "O 144 (In3Zn) 3.15 -0.01 0.10", "O 146 (In2GaZn) 3.25 0.67 0.14", "O 70 (In3) 3.34 0.04 -0.01", "In 31 (4 O) 3.36 0.05 0.01", "In 35 (5 O) 3.39 0.09 0.08", "O 160 (In4) 3.47 0.76 0.15", "Zn 67 (6 O) 3.52 -0.14 -0.02", "Ga 48 (4 O) 3.60 0.20 -0.01", "O 162 (InGa2, was In2Ga2) 3.60 0.56 0.00", "O 143 (In2Ga) 3.60 0.39 0.01", "In 39 (6 O) 3.71 -0.35 0.11", "In 41 (6 O) 3.85 0.08 0.16", "O 89 (In2Zn2) 3.93 -0.85 0.04"]}, "initial-state_shifts_in_r²SCAN_of_the_cell's_97_O": {"mean_change_from_the_perfect_film_of_the_14_within_4_Å_eV": 0.14, "greatest_eV": {"here": 0.92, "at_the_same_sites_in_the_perfect_film": 0.95}, "number_over_+0.8_eV": {"here": 2, "at_the_same_sites_in_the_perfect_film": 2}}, "rough_addition_to_the_shifts_beside_the_defect_if_it_were_alone,_with_no_background_or_free_carriers,_as_a_point_charge_in_the_film's_calculated_static_permittivity_eV": 0.18, "mean_seconds_for_one_hole_on_16_vCPUs,_with_the_last_two_starting_from_r²SCAN's_orbitals": {"the start in PBEsol": 220, "r²SCAN": 390, "LAK": 447, "HSE06": 2322}, "run_times": ["r²SCAN ground state, with core levels and field gradients, in VASP, 2 runs (168 atoms): 690 to 812 s each on 16 vCPUs (AMD EPYC).", "single points with a core hole in r²SCAN, then LAK, then HSE06, in VASP, 2 runs (168 atoms): 2,897 to 3,865 s each on 16 vCPUs (Intel Xeon).", "LAK ground state, with core levels and field gradients, in VASP (168 atoms): 735 s on 16 vCPUs (Intel Xeon).", "HSE06 ground state, with core levels and field gradients, in VASP (168 atoms): 3,619 s on 16 vCPUs (AMD EPYC)."]}